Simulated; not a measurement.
{"formula": "C11H10N2O4", "space_group": "P-1", "property": "effective masses", "method": {"name": "r²SCAN+rVV10 without spin–orbit coupling or phonons, as the bare bands' conductivity masses, averaged over each edge's carriers at 300 K", "program": "The DFT code and BoltzTraP2 26.3.1"}, "notes": ["A carrier's mass is the harmonic mean over directions.", "The distance to the next band is the least at one k-point, among the states within 0.1 eV of the edge.", "A density-of-states mass gives the effective density of states at 300 K, and can lie under the conductivity mass where a band isn't parabolic.", "Coordinates of k are in the reciprocal axes of the conventional cell.", "The remaining notes are on the crystal's structure and ground state.", "In a crystal of molecules, the gap in r²SCAN+rVV10 was typically 35 to 45% narrower than by G₀W₀ in our tests."], "structure": {"cell": {"a": 5.523, "b": 9.238, "c": 11.451, "alpha": 67.86, "beta": 77.38, "gamma": 74.19}, "sites": [["C", "2i", 0.0281, 0.1963, 0.082], ["C", "2i", 0.1161, 0.6618, 0.91], ["C", "2i", 0.1799, 0.2568, 0.2178], ["C", "2i", 0.2493, 0.3488, 0.3826], ["C", "2i", 0.2958, 0.8748, 0.5826], ["C", "2i", 0.3308, 0.2469, 0.3105], ["C", "2i", 0.3593, 0.2344, 0.8109], ["C", "2i", 0.3962, 0.3389, 0.4705], ["C", "2i", 0.3751, 0.7725, 0.5119], ["C", "2i", 0.4146, 0.7084, 0.1769], ["C", "2i", 0.4406, 0.866, 0.6706], ["H", "2i", 0.0163, 0.1255, 0.0282], ["H", "2i", 0.0868, 0.5233, 0.8033], ["H", "2i", 0.0716, 0.4356, 0.37], ["H", "2i", 0.0515, 0.7301, 0.223], ["H", "2i", 0.1201, 0.9636, 0.5693], ["H", "2i", 0.2772, 0.5845, 0.9558], ["H", "2i", 0.2618, 0.7803, 0.4425], ["H", "2i", 0.3307, 0.4175, 0.5264], ["H", "2i", 0.3548, 0.0473, 0.1693], ["H", "2i", 0.3747, 0.9468, 0.7246], ["O", "2i", 0.1654, 0.3423, 0.7767], ["O", "2i", 0.1981, 0.7754, 0.2287], ["O", "2i", 0.3765, 0.0885, 0.8393], ["O", "2i", 0.4417, 0.6138, 0.1223], ["N", "2i", 0.0191, 0.6269, 0.8258], ["N", "2i", 0.2094, 0.1483, 0.1612]], "relaxed_in": "r²SCAN+rVV10", "starting_structure": "a measured one from the Crystallography Open Database"}, "values": {"electron_mass_mₑ": 4.6, "electron_masses_by_direction_mₑ": {"at 18° from a": 2.3, "at 8° from [11−1]": 5.1, "at 13° from [1−1−1]": 46}, "electron_density_of_states_mass_mₑ": 5.0, "effective_density_of_conduction_states_at_300_K_per_cm3": 2.8e+20, "conduction_bottom_at": "Γ", "distance_to_the_next_conduction_band_eV": 0.01, "hole_mass_mₑ": 6.2, "hole_masses_by_direction_mₑ": {"at 5° from a": 2.6, "at 11° from the normal to the ab plane": 17, "at 10° from the normal to the ac plane": 26}, "hole_density_of_states_mass_mₑ": 5.1, "effective_density_of_valence_states_at_300_K_per_cm3": 2.9e+20, "valence_top_at": "zone-boundary point k = (0, 0.5, 0.5)", "distance_to_the_next_valence_band_eV": 0.07}, "ground_state": {"method": "r²SCAN+rVV10", "program": "dft", "energy_above_hull_meV_per_atom": 190, "magnetic_order": "none"}, "notes_on_the_results": {"notes": ["The remaining notes are on the crystal's structure and ground state.", "Its volume ends 7% smaller than in the measured structure from which it began. The calculation leaves out thermal and zero-point expansion."], "on_the_method": {"known_error": "We have no test on crystals of molecules or on bands as narrow as its electrons' and holes', whose masses depend strongly on the functional, and whose real carriers often hop as small polarons."}}, "run_times": {"this_property": ["r²SCAN+rVV10 single point with band energies, 5 runs (54 atoms, 24 k-points): from 8 s (bands at 20 k-points) to 63 s (bands at 320 k-points) on 16 vCPUs, summing to 2.5 min.", "BoltzTraP2, band interpolation and Boltzmann transport (54 atoms, 6 bands, 342 irreducible k-points): 5 s on 4 vCPUs (AMD EPYC).", "Together these used 41 vCPU-minutes."]}}